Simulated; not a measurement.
{"material": "amorphous Al₅₂B₃₅P₁₃ oxide", "family": "silicate glasses and oxynitrides", "design": {"base": "Al", "second": "B", "second_percent": 35, "third": "P", "third_percent": 13, "fourth": null, "fourth_percent": 0, "nitrogen": 0}, "nominal_atomic_percent": {"Al": 19.77, "B": 13.31, "O": 61.98, "P": 4.94}, "method": "One cell of this glass, which learned potentials quenched from the melt and DFT then relaxed. One cell's values scatter about the glass's. Springs kept the hot anions from pairing. So fast a quench leaves more disorder than a real glass has, and the composition may really crystallise or unmix. VASP then calculated the cells in r²SCAN+rVV10 at one k-point, without spin. A cell counts as relaxed if no force is over 0.15 eV/Å. A learned potential proposes how the ions follow a strain or a field, and directions in which it slides are pinned. That can leave one cell's modulus a fifth too high. The moduli are Voigt's averages, an upper bound. Neighbours are counted within 1.32 times the cation's usual distance to its three nearest anions, and their means are over the cations. The mean bond length averages each kind of bond's median. The formation energy is from the elements' crystals and molecules, whose runs had their own cutoff and k-meshes, with no correction. The electrons' responses are plain r²SCAN's. The spectrum is of independent electrons on a finer mesh, with the empty bands raised by HSE06's shift. Tauc's line is fitted where α is 30,000 to 200,000 per cm, and no gap is given where it ends well below the cells' lowest transitions. The index is at 633 nm, from ε∞ in a finite field, with that spectrum's dispersion.", "check_against_measurements": {"summary": "Against measurements on dense films and bulk glasses of oxides and oxynitrides, this method's mean error, and its root-mean-square error in a change, were: density 1% low and 5% (45 cases); Young's modulus 18% low and 21% (29 cases); index 1% high and 3% (34 cases); dielectric constant κ 3% low and 37% (76 cases); Tauc gap 13% low and 23% (31 cases, and 1 with no value). Over amorphous materials of all sorts, they were 1% high and 2% for 50 bond lengths, and 1% high and 13% for 53 coordination numbers. No formation energy or thermal conductivity was compared.", "properties": {"density": {"bar": "met", "least_change_taken_as_resolved": "12%"}, "Young's modulus": {"bar": "missed, with an error in a change of 21% (23% among films), against a bar of 11% and 64% for predicting no change", "least_change_taken_as_resolved": "26%"}, "refractive index": {"bar": "missed, with an error in a change of 4.1% among films, against a bar of 3.5% and 19% for predicting no change", "least_change_taken_as_resolved": "7%"}, "dielectric constant κ": {"bar": "missed, with an error in a change of 37% (45% among films), against a bar of 15% and 90% for predicting no change", "least_change_taken_as_resolved": "45%"}, "Tauc gap": {"bar": "missed, with an error in a change of 23%, against a bar of 9% and 39% for predicting no change", "least_change_taken_as_resolved": "26%"}, "mean bond length": {"bar": "missed, with an error in a change of 2.7% among films, against a bar of 2% and 22% for predicting no change", "least_change_taken_as_resolved": "4%"}, "mean coordination number": {"bar": "missed, with an error in a change of 13% (15% among films), against a bar of 10% and 69% for predicting no change", "least_change_taken_as_resolved": "17%"}}}, "atoms_in_the_cell": {"Al": 19, "B": 14, "O": 62, "P": 5}, "density_g_per_cm3": 2.639, "youngs_modulus_gpa": 96.132, "mean_coordination": 3.947, "mean_bond_length_angstrom": 1.645, "formation_energy_ev_per_atom": -2.844, "bulk_modulus_gpa": 60.356, "shear_modulus_gpa": 38.934, "failures": [], "structure_from_the_learned_potential": {"cubic_cell_side_angstrom": 10.444, "positions_angstrom": {"Al": [[0.71, 5.701, 6.614], [2.589, 8.396, 7.487], [5.766, 7.359, 1.253], [5.055, 9.4, 8.93], [0.491, 3.195, 2.314], [1.499, 0.163, 5.253], [5.636, 7.783, 6.753], [8.424, 6.068, 7.672], [6.997, 5.852, 4.967], [1.301, 5.906, 0.51], [9.178, 5.449, 1.248], [6.517, 4.721, 2.117], [8.536, 0.099, 5.223], [4.349, 6.151, 3.981], [6.137, 2.364, 5.61], [2.953, 8.032, 2.414], [6.478, 9.95, 0.816], [8.142, 9.173, 8.204], [2.949, 5.56, 8.254]], "B": [[9.964, 9.278, 3.848], [0.395, 1.144, 0.294], [9.618, 7.507, 9.802], [3.604, 8.588, 5.123], [9.206, 9.779, 0.085], [9.518, 8.052, 5.893], [1.725, 3.104, 7.053], [9.817, 3.449, 7.705], [8.812, 4.123, 3.758], [7.519, 8.444, 3.326], [0.177, 7.77, 2.154], [3.225, 0.396, 2.809], [5.119, 5.029, 6.548], [5.886, 1.798, 9.471]], "O": [[9.755, 4.806, 7.506], [1.945, 3.406, 3.227], [6.442, 9.097, 7.834], [9.778, 6.939, 6.63], [8.412, 9.528, 3.669], [9.569, 10.246, 8.406], [9.987, 8.638, 0.026], [8.23, 4.595, 2.543], [0.258, 9.04, 2.68], [3.322, 9.683, 2.109], [0.376, 2.686, 7.328], [10.163, 6.312, 10.121], [9.727, 3.15, 3.586], [8.684, 9.083, 6.368], [7.521, 1.319, 5.802], [1.386, 9.08, 8.564], [6.907, 2.614, 9.888], [7.363, 7.434, 4.154], [3.4, 4.776, 4.545], [5.62, 3.259, 1.677], [7.38, 4.891, 8.637], [5.008, 2.35, 8.593], [5.014, 6.255, 5.754], [4.311, 6.908, 2.18], [5.879, 5.35, 3.6], [7.135, 6.684, 6.656], [2.035, 2.881, 5.614], [1.847, 4.458, 7.416], [1.477, 7.292, 1.704], [8.646, 7.524, 8.822], [9.68, 0.482, 0.607], [10.265, 0.095, 4.595], [1.03, 0.907, 9.489], [0.975, 5.079, 4.962], [4.233, 8.023, 8.014], [0.405, 4.735, 1.464], [3.852, 0.125, 8.174], [5.376, 8.655, 0.099], [8.783, 2.824, 8.401], [1.04, 0.411, 6.939], [0.904, 2.023, 1.118], [6.76, 5.983, 0.942], [6.796, 8.618, 2.135], [6.381, 0.85, 1.966], [2.018, 6.781, 7.25], [10.184, 8.174, 4.739], [8.716, 4.077, 0.131], [2.56, 9.194, 5.857], [4.498, 5.015, 7.717], [8.364, 4.708, 4.888], [3.984, 1.496, 2.32], [3.18, 7.652, 4.178], [5.749, 0.523, 9.869], [7.892, 9.664, 10.164], [5.992, 4.098, 6.049], [2.619, 5.788, 9.917], [4.881, 8.768, 5.443], [4.65, 1.607, 6.296], [2.698, 2.29, 7.811], [5.786, 2.262, 3.911], [2.507, 0.55, 3.924], [9.528, 7.007, 2.101]], "P": [[4.01, 1.562, 7.664], [2.062, 4.055, 4.581], [0.642, 10.399, 8.323], [7.911, 3.684, 9.375], [5.453, 1.957, 2.474]]}}, "structure_relaxed_by_dft": {"cubic_cell_side_angstrom": 10.445, "positions_angstrom": {"Al": [[0.705, 5.704, 6.626], [2.597, 8.386, 7.491], [5.766, 7.357, 1.24], [5.06, 9.409, 8.928], [0.494, 3.191, 2.311], [1.499, 0.137, 5.256], [5.654, 7.8, 6.749], [8.424, 6.073, 7.679], [6.987, 5.853, 4.97], [1.297, 5.886, 0.515], [9.163, 5.444, 1.253], [6.51, 4.717, 2.11], [8.541, 0.107, 5.224], [4.354, 6.16, 3.971], [6.133, 2.361, 5.61], [2.953, 8.028, 2.395], [6.483, 9.954, 0.818], [8.15, 9.184, 8.205], [2.938, 5.543, 8.264]], "B": [[9.959, 9.276, 3.842], [0.422, 1.149, 0.298], [9.627, 7.507, 9.804], [3.626, 8.608, 5.116], [9.222, 9.782, 0.102], [9.519, 8.051, 5.895], [1.717, 3.1, 7.045], [9.807, 3.445, 7.691], [8.806, 4.112, 3.764], [7.507, 8.442, 3.332], [0.169, 7.767, 2.143], [3.221, 0.391, 2.811], [5.116, 5.03, 6.539], [5.874, 1.809, 9.482]], "O": [[9.749, 4.808, 7.508], [1.937, 3.424, 3.233], [6.452, 9.111, 7.835], [9.782, 6.941, 6.637], [8.403, 9.529, 3.674], [9.585, 10.241, 8.412], [10.002, 8.638, 0.03], [8.22, 4.58, 2.541], [0.248, 9.037, 2.67], [3.308, 9.682, 2.098], [0.357, 2.677, 7.289], [10.175, 6.309, 10.114], [9.725, 3.135, 3.582], [8.688, 9.088, 6.369], [7.524, 1.328, 5.805], [1.395, 9.078, 8.557], [6.9, 2.631, 9.877], [7.352, 7.431, 4.162], [3.388, 4.807, 4.542], [5.624, 3.247, 1.68], [7.379, 4.89, 8.63], [4.965, 2.365, 8.634], [5.032, 6.266, 5.74], [4.307, 6.897, 2.157], [5.878, 5.35, 3.591], [7.139, 6.69, 6.663], [2.061, 2.899, 5.611], [1.83, 4.452, 7.432], [1.472, 7.279, 1.701], [8.651, 7.532, 8.824], [9.709, 0.484, 0.615], [10.268, 0.089, 4.599], [1.042, 0.905, 9.481], [0.968, 5.079, 4.975], [4.246, 8.03, 8.006], [0.389, 4.732, 1.471], [3.854, 0.132, 8.184], [5.384, 8.656, 0.091], [8.777, 2.824, 8.403], [1.052, 0.409, 6.939], [0.941, 2.031, 1.119], [6.771, 5.983, 0.938], [6.784, 8.615, 2.138], [6.362, 0.842, 1.972], [2.012, 6.776, 7.268], [10.178, 8.166, 4.733], [8.714, 4.085, 0.122], [2.564, 9.179, 5.861], [4.48, 5.021, 7.7], [8.353, 4.704, 4.89], [3.982, 1.498, 2.326], [3.215, 7.673, 4.16], [5.759, 0.525, 9.867], [7.904, 9.67, 10.18], [5.987, 4.095, 6.04], [2.62, 5.745, 9.932], [4.902, 8.796, 5.445], [4.662, 1.618, 6.326], [2.683, 2.279, 7.805], [5.772, 2.259, 3.916], [2.515, 0.537, 3.94], [9.515, 7.005, 2.089]], "P": [[4.001, 1.571, 7.682], [2.064, 4.069, 4.584], [0.654, 10.399, 8.32], [7.91, 3.689, 9.374], [5.446, 1.954, 2.482]]}}, "run_times": ["melt and quench on the learned potential PET-MAD-S 1.6 (with VASP's single points, to correct its pressure), 6 runs (100 atoms): 5,706 to 6,144 s each on 4 vCPUs (AMD EPYC).", "r²SCAN+rVV10 relaxation in VASP, 6 runs (100 atoms): 172 to 893 s each on 16 vCPUs (AMD EPYC, Intel Xeon).", "r²SCAN response to a field in VASP, 4 runs (100 atoms): 462 to 1,207 s each on 16 vCPUs (AMD EPYC, Intel Xeon).", "r²SCAN+rVV10 force constants in VASP, 4 runs (100 atoms): 312 to 633 s each on 16 vCPUs (AMD EPYC, Intel Xeon).", "r²SCAN+rVV10 elastic constants in VASP, 6 runs (100 atoms): 556 to 1,480 s each on 16 vCPUs (AMD EPYC, Intel Xeon).", "HSE06 levels in VASP, 4 runs (100 atoms): 106 to 156 s each on 16 vCPUs (AMD EPYC, Intel Xeon).", "r²SCAN optical spectrum in VASP, 4 runs (100 atoms): 340 to 713 s each on 16 vCPUs (AMD EPYC).", "r²SCAN response to a field in VASP (again, by damped steps, as the Born charges had missed their sum rule) (100 atoms): 1,550 s on 16 vCPUs (AMD EPYC)."]}